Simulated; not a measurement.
{"formula": "OsI2F6", "space_group": "P-1", "property": "electric field gradients and quadrupole couplings", "method": {"name": "r²SCAN+rVV10", "program": "dft", "known_error": "These runs use the DFT code's usual PAW data, as the ground state did."}, "notes": ["The gradients are for atoms at rest. Vzz is the tensor's principal value of largest size. A coupling is the size of eQVzz/h, for the isotope's tabulated quadrupole moment Q (Stone, IAEA, INDC(NDS)-0833, 2021). A site's number counts its element's sites in the structure's order.", "Spin–orbit coupling is left out, which can move the gradients at and beside Os and I. In our tests it moved some heavy elements' by next to nothing, and Bi's in Bi₂Se₃ by over half.", "We haven't compared a gradient at Os with measurement, so the known error doesn't cover it.", "The gradients are those of the magnetic state, whose order, uneven filling of the orbitals or slight distortion can give a site a gradient or an asymmetry that the structure's symmetry forbids. Where it makes a site's atoms differ, the largest is given. An NQR line leaves out the hyperfine field of that order, which would split it.", "The gradient at Os depends on how its open d shell is filled, which spin–orbit coupling, left out here, can change. In our tests on four salts of Fe with nearly degenerate d orbitals, the splittings were mostly 1.6 to 3 times too large.", "The remaining notes are on the crystal's structure and ground state.", "Without a U, the gap in r²SCAN+rVV10 of a compound with moments on an open d shell can be several times too narrow.", "The magnetic orders were compared without spin–orbit coupling, which is strong on Os, and can change which is lowest.", "r²SCAN+rVV10 can choose the wrong magnetic order, or give one to a crystal that really has none."], "caution": "Some of these results are doubtful; see the notes after them.", "values": {"sites": {"Os": {"Vzz_1e21_V_per_m2": 3.99, "asymmetry": 0.73, "Vzz_axis": "at 79° to its shortest bond (to F)", "isotope": "189Os", "quadrupole_coupling_size_MHz": 82.9, "highest_NQR_line_MHz": 44.9}, "I1": {"Vzz_1e21_V_per_m2": -120, "asymmetry": 0.78, "isotope": "127I", "quadrupole_coupling_size_MHz": 1991, "highest_NQR_line_MHz": 546}, "I2": {"Vzz_1e21_V_per_m2": -121, "asymmetry": 0.82, "isotope": "127I", "quadrupole_coupling_size_MHz": 2009, "highest_NQR_line_MHz": 548}, "F1": {"Vzz_1e21_V_per_m2": 14.3, "asymmetry": 0.04}, "F2": {"Vzz_1e21_V_per_m2": 13.1, "asymmetry": 0.06}, "F3": {"Vzz_1e21_V_per_m2": 13.0, "asymmetry": 0.3}, "F4": {"Vzz_1e21_V_per_m2": 13.8, "asymmetry": 0.1}, "F5": {"Vzz_1e21_V_per_m2": 13.5, "asymmetry": 0.07}, "F6": {"Vzz_1e21_V_per_m2": 13.1, "asymmetry": 0.15}}}, "structure": {"cell": {"a": 5.644, "b": 7.86, "c": 8.142, "alpha": 76.45, "beta": 78.68, "gamma": 80.77}, "sites": [["Os", "2i", 0.0637, 0.2025, 0.1801], ["I", "2i", 0.3875, 0.6135, 0.2655], ["I", "2i", 0.3772, 0.2525, 0.5607], ["F", "2i", 0.0571, 0.6655, 0.0168], ["F", "2i", 0.0764, 0.6231, 0.6915], ["F", "2i", 0.1892, 0.0724, 0.3796], ["F", "2i", 0.2204, 0.9095, 0.7489], ["F", "2i", 0.2185, 0.0271, 0.0612], ["F", "2i", 0.3467, 0.3193, 0.1183]], "relaxed_in": "r²SCAN+rVV10", "starting_structure": "a guess, made by putting other elements into another crystal's structure, and relaxing or resizing it with learned potentials"}, "ground_state": {"method": "r²SCAN+rVV10", "program": "dft", "energy_above_hull_meV_per_atom": 0, "magnetic_order": "antiferromagnetic"}, "notes_on_the_results": {"notes": ["By Löwdin's projections in the DFT code, Os's d orbitals hold 5.35 electrons, and dxy + dx²−y² − (dxz + dyz)/2 − dz² is 0.00, with z along the axis of Vzz. These counts move charge from anions to cations, so they compare only between sites with like neighbours, and to about 0.03 electron. A positive imbalance makes Vzz more positive, but uneven p orbitals, which aren't counted, often outweigh it.", "Where the asymmetry is near 1, Vzz's sign and axis say little."]}, "run_times": {"this_property": ["r²SCAN+rVV10 single point with electric field gradients (18 atoms, 144 k-points, spin-polarised): 2.2 min on 16 vCPUs (Intel Xeon).", "r²SCAN+rVV10 single point (18 atoms, 144 k-points, spin-polarised): 4.7 min on 16 vCPUs (Intel Xeon).", "Together these used 1.9 vCPU-hours."]}}